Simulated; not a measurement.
{"fragment": "Mo((CH3)3CN)(N(CH3)2)2", "formula": "MoC8H21N3", "face": "hexagonal MoSi₂(10-11)", "about": "Part of a network of reactions for the thermal atomic layer deposition of MoSi2 on itself. The slab was cut from the crystal at rev-vdW-DF2's lattice (a = 4.612, c = 6.600 Å), and is 6.8 Å thick, with its lowest 45% of atoms held and Si outermost. In rev-vdW-DF2 it had the lowest surface energy, by only 0.7%, of 24 endings of 6 low-index faces that aren't polar, each in its smallest cell, at chemical potentials midway between those of the film's equilibria with its two neighbouring solids. In rev-vdW-DF2's tests of this slab with Cl, CO and an adatom, a finer k-mesh than the energies' moved an energy of adsorption by up to 0.02 eV (1.5%), a wider cell (where the site was the same) by 0.02 eV (1.3%), and more held layers by 0.03 eV (2.0%), where the percentages are of those energies' mean size. The solid MoSi2 of a cycle's reactions is the usual form, against which this one's static energy is +0.028 eV an atom in rev-vdW-DF2. The film is taken to be this form of the crystal, though it may grow in another, or be amorphous.", "method": "Plane-wave PAW DFT. rev-vdW-DF2 made the structures and vibrations, from starts that learned potentials proposed, and r²SCAN+rVV10, optB88-vdW and RPBE are single points on those structures. optB88-vdW is close kin to rev-vdW-DF2, so their agreement shows little, and RPBE has no dispersion, so it binds large fragments too weakly. A star marks what is adsorbed. Each fragment is alone in its cell on a clean face, where a film that grows is crowded and rough. Energies are electronic, with no zero-point energy unless they say so. The slab is Mo30Si70, with its lowest 45 atoms held, in a cell of 1.78 nm² by 25 Å, with a dipole correction. Its k-mesh is 2×2 shifted for structures and 2×2 shifted for energies, which are extrapolated from a Gaussian smearing of 0.2 eV. Each energy had a search for lower electronic states. rev-vdW-DF2's also tested for a magnet, and the other methods have spin only where it found one. Free molecules and solids were relaxed in rev-vdW-DF2 too, in cells and meshes of their own, and each method has one cutoff for them and the slab. Atoms count as bonded within 1.22 times the sum of their covalent radii plus 0.1 Å, and hollows of different stacking aren't told apart. Wavenumbers are with the slab held still, so by the reduced mass the stretch of a bond to one of its atoms is too low, by up to about half where that atom is much the lighter.", "search": "The learned potential PET-MAD relaxed 112 starts, which were made by docking it at random sites. It then tried 96 changes to the lowest. Another learned potential relaxed 144 more starts. DFT relaxed 4 of the proposed structures.", "known_errors": ["Against 9 binding energies of H, O and small molecules on Ru, Rh and Ir, derived from measurements, the mean absolute error was 0.33 eV (29% of the mean size) in rev-vdW-DF2, 0.49 (43%) in r²SCAN+rVV10, 0.33 (29%) in optB88-vdW and 0.29 (25%) in RPBE. In rev-vdW-DF2, all of them were too strong. RPBE's error is mostly that of NH₃ and two alkanes, which it binds too weakly or not at all. In rev-vdW-DF2, 7 differences between them of over 0.2 eV (0.61 on average) were 25% off, and 100% had the right sign. So rev-vdW-DF2 missed our pass mark (0.2 eV and 25%, with differences under 50% off and 85% right in sign). Trends between faces are barely tested. No measured case had a halogen, a precursor or a large ligand, or was on Mo or a compound.", "In all 26 whole reactions that were checked against tabulated enthalpies (of metal halides, carbonyls and RuO₄), all four methods put the way from the gaseous precursor to the film too far uphill, by a mean 1.6 to 1.9 eV a molecule (47% to 57% of the mean size). Their spread doesn't show this error, and how it's shared among the steps is unknown.", "A random 75 early fragments were searched again, about three times as hard and from another seed. In rev-vdW-DF2 that found a state over 0.1 eV lower (3% of a mean formation energy) in 6 of them, by at most 0.8 eV. The larger ones among them had had about 50 to 65 starts on PET-MAD, where later ones have 112."], "first_starts_that_became_something_else_on_PET-MAD": {"Mo((CH3)3CN)(N(CH3)2)* + N(CH3)2*": 9}, "formation_energy_eV": {"reaction": "Mo(solid) + 8 CH4(g) + 3 NH3(g) → Mo((CH3)3CN)(N(CH3)2)2* + 10 H2(g)", "rev-vdW-DF2": 5.02, "r²SCAN+rVV10": 5.53, "optB88-vdW": 4.75, "RPBE": 8.83, "range": "4.08 eV, 68% of their mean size (0.78 eV without RPBE)", "signs": "agree"}, "in_rev-vdW-DF2": {"bonded": "Mo to 1 Mo and 4 Si; N to 1 Si (×2)", "bonds_to_the_slab_Å": {"Mo1–Si(s)": [2.46, 2.58, 2.71, 2.77], "Mo1–Mo(s)": [3.23], "N15–Si(s)": [1.75], "N29–Si(s)": [1.82]}, "own_bonds_Å": {"C2–C6": 1.53, "C6–C7": 1.54, "C6–C11": 1.53, "Mo1–N15": 1.98, "C6–N15": 1.49, "Mo1–N20": 1.99, "C16–N20": 1.46, "N20–C21": 1.46, "Mo1–N29": 2.38, "C25–N29": 1.49, "N29–C30": 1.48}, "bader_charge_e": -1.02, "bader_charges_e": {"Mo1": 1.12, "C2": 0.01, "C6": 0.35, "C7": 0.02, "C11": 0.02, "N15": -1.48, "C16": 0.33, "N20": -1.02, "C21": 0.31, "C25": 0.28, "N29": -1.37, "C30": 0.28}, "work_function_eV": {"clean": 5.08, "with_it": 3.94}, "d_band_centre_of_the_bonded_atoms_when_clean_eV": -0.27, "largest_move_of_a_slab_atom_Å": 0.53, "poses_and_their_eV_above_it_on_the_structures_mesh": [["Mo to 1 Mo and 4 Si; N to 1 Si (×2)", 0.0], ["Mo to 1 Mo and 3 Si; N to 2 Si; N to 1 Si", 0.16], ["Mo to 1 Mo and 4 Si; N to 1 Si (×2)", 0.25], ["Mo to 1 Mo and 5 Si; N to 2 Si; N to 1 Si", 0.31]], "structure_Å": "Mo1 0.00 0.00 1.19; C2 4.06 0.18 2.77; H3 4.65 -0.05 3.67; H4 3.92 1.27 2.72; H5 4.64 -0.15 1.89; C6 2.70 -0.54 2.84; C7 2.93 -2.06 2.88; H8 3.49 -2.39 1.99; H9 3.53 -2.32 3.77; H10 1.98 -2.60 2.91; C11 1.96 -0.07 4.09; H12 1.02 -0.61 4.23; H13 2.60 -0.24 4.98; H14 1.75 1.01 4.03; N15 1.92 -0.20 1.62; C16 -1.56 -0.55 3.81; H17 -1.22 -1.04 4.73; H18 -2.64 -0.74 3.71; H19 -1.39 0.53 3.94; N20 -0.82 -1.07 2.66; C21 -0.73 -2.52 2.82; H22 -0.25 -2.77 3.78; H23 -1.74 -2.97 2.83; H24 -0.16 -2.98 2.01; C25 -2.73 1.94 2.32; H26 -2.66 1.92 3.41; H27 -3.34 1.08 1.99; H28 -3.24 2.87 2.02; N29 -1.37 1.88 1.71; C30 -0.46 2.75 2.48; H31 0.54 2.76 2.01; H32 -0.84 3.78 2.54; H33 -0.36 2.36 3.51; Mo(s) -1.39 0.14 -1.72; Si(s) 0.87 1.44 -0.94; Si(s) 0.09 -1.82 -0.47; Si(s) -1.41 2.00 -0.11; Si(s) 2.20 -0.48 -0.08"}, "run_times": ["a search for a fragment's poses with the learned potential PET-MAD (133 atoms): 1,392 s on 16 vCPUs (AMD EPYC).", "relaxations with a learned potential, and not DFT (133 atoms): 29 s on one shared H100.", "rev-vdW-DF2 relaxation of a slab, 5 runs (100 to 133 atoms): 159 to 1,027 s each on 16 vCPUs (AMD EPYC, Intel Xeon).", "rev-vdW-DF2 single point on a slab, with a search for lower electronic states, 3 runs (100 to 133 atoms): 22 to 144 s each on 16 vCPUs (AMD EPYC).", "r²SCAN+rVV10 single point on a slab, with a search for lower electronic states, 2 runs (100 to 133 atoms): 117 to 134 s each on 16 vCPUs (AMD EPYC).", "optB88-vdW single point on a slab, with a search for lower electronic states, 2 runs (100 to 133 atoms): 34 to 62 s each on 16 vCPUs (AMD EPYC, Intel Xeon).", "RPBE single point on a slab, with a search for lower electronic states, 2 runs (100 to 133 atoms): 27 to 96 s each on 16 vCPUs (AMD EPYC, Intel Xeon).", "rev-vdW-DF2 force constants of an adsorbate by finite differences in the DFT code, 6 runs (133 atoms): 625 to 1,507 s each on 16 vCPUs (AMD EPYC, Intel Xeon)."]}